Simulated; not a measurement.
{"material": "A free film of polar orthorhombic (Pca2₁) Hf0.5Zr0.5O2 with (001) faces, 4 layers of cations thick, at its crystal's own lattice, with 2 × (H2O taken up) on each face of the cell", "series": ["A free film of polar orthorhombic (Pca2₁) Hf0.5Zr0.5O2 with (001) faces, 4 layers of cations thick, at its crystal's own lattice, with both faces ended alike. What changes is the ending.", "A free film of polar orthorhombic (Pca2₁) Hf0.5Zr0.5O2 with (001) faces, at its crystal's own lattice, with 2 × (H2O taken up) on each face of the cell. What changes is the thickness.", "A free film of polar orthorhombic (Pca2₁) Hf0.5Zr0.5O2 with (001) faces, 4 layers of cations thick, at its crystal's own lattice, with 2 × (H2O taken up) on each face of the cell. What changes is what cancels the polarisation's bound charge.", "A free film of a compound in the phase polar orthorhombic (Pca2₁) with (001) faces, 4 layers of cations thick, at its crystal's own lattice, with 2 × (H2O taken up) on each face of the cell. What changes is the compound.", "A free film of Hf0.5Zr0.5O2 with faces that come from the fluorite cube's {100}, 4 layers of cations thick, at its crystal's own lattice, with 2 × (H2O taken up) on each face of the cell. What changes is the phase and its face."], "method": "Plane-wave PAW DFT in VASP 6.6.1, with static nuclei and a 600 eV cutoff, on a neutral periodic film of Zr4Hf4O20H8 with 14 Å of vacuum and a dipole correction. It was cut from the crystal's r²SCAN+rVV10 structure (indexed on a cell of 5.249, 5.038 and 5.061 Å at 90.0°, 90.0° and 90.0°), with a face of 5.038 × 5.249 Å at 90.0°. Hf and Zr fill alternate planes, which cross the film. Energies are on a 2×2 k-mesh that is shifted off Γ. Levels are on a 2×2 one with Γ, which can miss a band's edge, and so are HSE06's energies, as differences from r²SCAN+rVV10's. One-shot HSE06 is HSE06's energy and levels on r²SCAN+rVV10's orbitals, without self-consistency. There is no vibrational energy, substrate or electrode. The learned potential PET-MAD, with an electrostatic term of ours, relaxed 1086 arrangements of a face on 1 cut of the crystal, with the inside held, and then 81 whole films. It also relaxed 2 starts made from the forms that like films take at another thickness or strain, in a smaller cell or in a like compound, or from its own with Hf and Zr exchanged. This film comes from such a start. With steps from PET-MAD, r²SCAN+rVV10 relaxed 8 structures, and this is the lowest that keeps the phase. The others ended -0.07, -0.51, -0.56, -0.57, -0.57, -0.57 and -0.58 eV from it. One that only DFT keeps may have little or no barrier against leaving its phase. No larger cell was searched, and no other phase unless this film or a like one fell into it. Every atom was free, with no symmetry. The other functionals' values are single points on that structure and on its crystal's. By our own marks, a film keeps its phase if at most a twentieth of its middle layers' bonds break, as few are new, and as vectors they lie within 0.35 Å of the crystal's on average. A bond that moves by over 1.2 Å counts as broken.", "known_errors": ["r²SCAN+rVV10's adsorption energies of water, with no vibrations, against 10 heats measured on oxides' powders: 39% off on average (our mark is 25%), and 10 are too large in size; the changes between them are 59% off (mark 50%), and 26 of 33 go the right way. This missed our marks.", "r²SCAN+rVV10's adsorption energies of water and ammonia, with no vibrations, against 6 from thermal desorption off single faces of TiO2 and MgO: 24% off on average (our mark is 25%), and 5 are too large in size; the changes between them are 40% off (mark 50%), and 6 of 6 go the right way. This met our marks.", "r²SCAN+rVV10's surface energies with water, against 7 measured on powders: 62% off on average (our mark is 25%), and 0 are too large in size; the changes between them are 92% off (mark 50%), and 13 of 17 go the right way. This missed our marks.", "The crystals' ionisation energies in HSE06, one-shot or self-consistent, against 9 from photoemission on oxides and GaN: 7% off on average (our mark is 10%), and 3 are too large in size; the changes between them are 71% off (mark 50%), and 24 of 27 go the right way. This missed our marks.", "A search with twice the effort, from another seed, found a lower form, by over 0.02 J/m², in 3 of 34 films with an ending or moved ions that keep their phase. The largest gain was 0.09 J/m², or 8% of their mean surface energy.", "The records give the forms so found, but a film with no such start may have missed as much.", "With hydrogen on the faces, the levels depend on which of several nearly tied arrangements is lowest. In 33 of our first 94 watered films with several forms, those within 0.1 eV of each other differed by over 0.5 eV in the vacuum's step, and by up to 1.9 eV, or 30% of an ionisation energy.", "In PBEsol, Quantum ESPRESSO's energies for each area differ from VASP's by 1.1% on average, in 82 of our bare films.", "On average over the 306 of our bare Hf0.5Zr0.5O2 films that had both, one-shot HSE06 differs from self-consistent HSE06 by 0.2% in the energy for each area, +0.05 eV (+0.6%) in the ionisation energy and +0.13 eV (+2.4%) in the gap."], "doubts": ["Some of these results are doubtful; see the notes after them."], "thickness_at_the_crystal's_density_nm": 1.01, "r²SCAN+rVV10_phase": "Of the 42 bonds that its middle has as cut, it has broken 2, and it has made 0 new. As vectors they lie 0.34 Å from the crystal's. The coordination there is 6.4. So it keeps its phase. It is only metastable, as another film that was found lies 0.58 eV a cell (73 meV per cation) lower in r²SCAN+rVV10, at the same lattice. Of the 42 bonds that that one's middle has as cut, it has broken 4, and it has made 2 new. As vectors they lie 0.58 Å from the crystal's. The coordination there is 6.7. So it has left its phase, as it was cut. Of the compound's crystals that we calculated, each turned and strained to fit, the nearest to its middle is non-polar orthorhombic (Pbcn), with the atoms a root-mean-square 0.28 Å off, and the next is monoclinic (P2₁/c), at 0.31 Å. That is no close fit.", "energies": {"about": "The film's energy over that of its crystal and the gases, for the area of its two faces, so it's their mean. The cell takes up 4 H2O, as free molecules at 0 K.", "excess_energy_J_per_m2": {"r²SCAN+rVV10": 0.034, "r²SCAN": -0.016, "PBEsol": -0.044, "LDA": -0.367, "one-shot HSE06": 0.093, "HSE06": 0.086}, "the_compound's_usual_phase": "monoclinic (P2₁/c)", "the_film's_energy_over_that_phase's_crystal_and_the_gases_meV_per_cation": {"r²SCAN+rVV10": 53.4, "r²SCAN": 48.6, "PBEsol": 37.5, "LDA": -107.4, "one-shot HSE06": 105.0, "HSE06": 102.8}, "its_own_crystal's_part_of_that_meV_per_cation": {"r²SCAN+rVV10": 39.3, "r²SCAN": 55.3, "PBEsol": 55.8, "LDA": 43.9, "one-shot HSE06": 66.7, "HSE06": 67.1}, "coverage": "7.56 × (H2O taken up) per nm²", "energy_of_the_change_from_the_bare_film_eV": {"for": "each (H2O taken up)", "r²SCAN+rVV10": -1.451, "r²SCAN": -1.258, "PBEsol": -1.238, "LDA": -1.758, "one-shot HSE06": -1.045, "HSE06": -1.048, "methods_agree_on_the_sign": "yes"}}, "r²SCAN+rVV10_stress": {"about": "The film's stress beyond its crystal's, as the mean of its two faces. It's positive where a face would shrink, and x is along the cell's first axis.", "excess_stress_N_per_m": {"xx": -2.53, "yy": -2.25, "xy": 0.04}}, "r²SCAN+rVV10_polarisation": {"the_crystal's_bound_charge_by_formal_charges": "0.91 e on each face of the cell (55 μC/cm²), positive on the bottom", "cations'_mean_shift_against_the_anions_along_x_y_and_the_normal_A": {"in_the_crystal": [0.0, 0.0, -0.289], "in_the_film's_middle": [0.012, -0.003, -0.08]}, "about_that_shift": "The film's is the crystal's, plus the mean change in each middle cation's offset from the centre of the 8 anions that are its nearest in the unstrained crystal.", "that_shift_in_the_middle_along_the_crystal's_as_percent_of_it": 28}, "levels_eV": {"the_top's_vacuum_over_the_bottom's": {"r²SCAN+rVV10": 0.57, "r²SCAN": 0.57, "PBEsol": 0.44, "LDA": 0.46, "HSE06": 0.65}, "about_the_edges": "Against the vacuum beside each face. The film's own edges are its last filled and first empty levels, wherever in the film they lie. The crystal's edges are those of the bulk, placed by the mean potential at the middle layers' cations, so they leave out surface states and confinement.", "the_film's_own_edges": {"r²SCAN+rVV10": {"top": {"ionisation_energy": 5.13, "electron_affinity": 1.37}, "bottom": {"ionisation_energy": 4.57, "electron_affinity": 0.81}, "gap": 3.76}, "one-shot HSE06": {"top": {"ionisation_energy": 5.89, "electron_affinity": 1.1}, "bottom": {"ionisation_energy": 5.32, "electron_affinity": 0.53}, "gap": 4.79}, "HSE06": {"top": {"ionisation_energy": 5.84, "electron_affinity": 1.37}, "bottom": {"ionisation_energy": 5.18, "electron_affinity": 0.71}, "gap": 4.47}}, "the_crystal's_edges": {"r²SCAN+rVV10": {"top": {"ionisation_energy": 5.37, "electron_affinity": 0.79}, "bottom": {"ionisation_energy": 4.8, "electron_affinity": 0.22}, "gap": 4.58}, "one-shot HSE06": {"top": {"ionisation_energy": 6.12, "electron_affinity": 0.29}, "bottom": {"ionisation_energy": 5.55, "electron_affinity": -0.28}, "gap": 5.83}, "HSE06": {"top": {"ionisation_energy": 6.08, "electron_affinity": 0.36}, "bottom": {"ionisation_energy": 5.43, "electron_affinity": -0.3}, "gap": 5.73}}}, "r²SCAN+rVV10_structure": {"about": "Coordinations are Hoppe's effective ones, with their weighted bond lengths. An anion's charge is Bader's, with its hydrogens'. A face's anions are those down to 1.2 Å under its outer layer of cations.", "space_group_within_0.05_A": "P1", "its_cut_leaves_two_like_faces": false, "the_crystal": {"coordination": 6.8, "bond_A": 2.139, "bader_charge_e": 2.67, "anions": ["4 O on 3 cations at 2.11 Å, -1.33 e", "4 O on 4 cations at 2.18 Å, -1.34 e"]}, "layers_of_cations_from_the_top": {"coordination": [6.7, 6.4, 6.4, 6.7], "bond_A": [2.131, 2.123, 2.131, 2.132], "bader_charge_e": [2.7, 2.68, 2.67, 2.67]}, "spacings_between_them_A": [2.693, 2.538, 2.589], "their_changes_from_the_crystal's_percent": [6.4, 0.3, 2.3], "each_face's_anions_and_any_foreign_ones_inside": {"top": ["2 O on 3 cations at 2.09 Å, -1.31 e", "4 OH on 2 cations at 2.20 Å, -0.70 e"], "bottom": ["1 O on 4 cations at 2.21 Å, -1.34 e", "4 OH on 2 cations at 2.20 Å, -0.70 e"]}, "cell_A": [[5.038, 0.0, 0.0], [-0.002, 5.249, 0.0], [0.0, 0.0, 26.1]], "fractional_positions": {"H": "0.0083 0.3128 0.7322; 0.9857 0.8171 0.7317; 0.6895 0.5376 0.6956; 0.3107 0.0372 0.6954; 0.2101 0.3813 0.3029; 0.7304 0.0133 0.2979; 0.0173 0.6939 0.2802; 0.5051 0.6882 0.2678", "O": "0.0650 0.2488 0.6995; 0.9303 0.7531 0.6990; 0.5657 0.4026 0.6850; 0.4366 0.9039 0.6849; 0.9765 0.3628 0.6064; 0.0160 0.8648 0.6055; 0.5199 0.1689 0.5906; 0.4706 0.6701 0.5891; 0.0405 0.6504 0.5086; 0.9600 0.1468 0.5084; 0.4746 0.2709 0.4945; 0.5216 0.7739 0.4933; 0.9301 0.3497 0.4144; 0.0472 0.8490 0.4102; 0.4557 0.2175 0.3969; 0.5307 0.7181 0.3942; 0.0767 0.2601 0.3153; 0.9343 0.7574 0.3109; 0.5826 0.1307 0.3041; 0.4194 0.6361 0.2990", "Hf": "0.7678 0.0771 0.6499; 0.2662 0.9633 0.5465; 0.7384 0.0218 0.4493; 0.2757 0.9431 0.3495", "Zr": "0.2308 0.5757 0.6497; 0.7323 0.4640 0.5468; 0.2580 0.5201 0.4494; 0.7295 0.4361 0.3508"}}, "notes_on_the_results": {"doubts": ["By formal charges, the crystal's polarisation and any moved ions leave over 11 μC/cm² on each face. So its energy and stress include those of the field and the changed polarisation throughout it, and aren't its faces' own.", "Any faces with which it leaves its phase are passed over, so its faces needn't be those that it has at other thicknesses.", "No barrier towards the lower film was calculated, so this one may only rest on a shoulder on the way there.", "The bare film leaves this phase, so the energy of the change from it includes that, and is only rough. "]}, "run_times": ["a crystal's r²SCAN+rVV10 relaxation in VASP, with steps from PET-MAD, 6 runs (12 to 24 atoms): 219 to 776 s each on 16 vCPUs (AMD EPYC, Intel Xeon).", "a search of the faces with the learned potential PET-MAD, 5 runs (24 to 36 atoms): 175 to 665 s each on 16 vCPUs (AMD EPYC, Intel Xeon).", "a film's r²SCAN+rVV10 relaxation in VASP, with steps from PET-MAD, 16 runs (24 to 36 atoms): 247 to 2,209 s each on 16 vCPUs (AMD EPYC, Intel Xeon).", "relaxations with the learned potential PET-MAD, 3 runs (24 to 36 atoms): 28 to 41 s each on 8 vCPUs (AMD EPYC, Intel Xeon).", "a film's single points in VASP, in r²SCAN+rVV10, r²SCAN, PBEsol and the LDA, with Bader's charges by critic2, 2 runs (24 to 36 atoms): 249 to 411 s each on 16 vCPUs (AMD EPYC, Intel Xeon).", "a film's one-shot HSE06 single point in VASP, after one in r²SCAN+rVV10, 2 runs (24 to 36 atoms): 152 to 240 s each on 16 vCPUs (AMD EPYC, Intel Xeon).", "a film's HSE06 single point in VASP, after one in r²SCAN+rVV10, 2 runs (24 to 36 atoms): 1,505 to 1,801 s each on 16 vCPUs (AMD EPYC, Intel Xeon).", "a crystal's single points in VASP, in r²SCAN+rVV10, r²SCAN, PBEsol and the LDA, with Bader's charges by critic2 (12 atoms): 192 s on 8 vCPUs (AMD EPYC).", "a crystal's one-shot HSE06 single point in VASP, after one in r²SCAN+rVV10, 3 runs (12 atoms): 125 to 210 s each on 8 vCPUs (AMD EPYC).", "a crystal's HSE06 single point in VASP, after one in r²SCAN+rVV10 (12 atoms): 576 s on 16 vCPUs (Intel Xeon).", "a crystal's single points in VASP, in r²SCAN+rVV10, r²SCAN, PBEsol and the LDA, with Bader's charges by critic2, 2 runs (12 atoms): 215 to 322 s each on 16 vCPUs (AMD EPYC).", "a crystal's HSE06 single point in VASP, after one in r²SCAN+rVV10, 2 runs (12 atoms): 929 to 1,308 s each on 32 vCPUs (AMD EPYC).", "a molecule's r²SCAN+rVV10 relaxation in VASP, and its single points in the other functionals (3 atoms): 457 s on 16 vCPUs (AMD EPYC)."]}